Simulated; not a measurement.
{"formula": "Ag2InGaS4", "space_group": "I-4", "property": "point defect", "of": {"defect": "Ag on In's site"}, "method": {"name": "HSE06 supercell at one k-point, with the atoms held where r²SCAN left them after a search in PBEsol, and corrected for its size", "program": "VASP 6.6.1, with our DFT code for the band gap and the permittivities, and pydefect 0.10.1 for the correction", "known_error": "This sort of defect wasn't checked systematically, but donors' levels deeper than 0.1 eV were 0.3 eV from measured ones on average, and anion vacancies' 0.5 eV."}, "notes": ["Charges from +2 to −4 were calculated, in a supercell of 48 atoms whose images lie 10.7 Å apart. There, at one mean-value k-point, away from Γ, VASP relaxed 23 defect structures with PBEsol, and then, with r²SCAN, the best at each charge that the defect held. A relaxation stops, often at its first step in the second functional, once it is predicted to gain under 4 meV more in the first or 8 meV in the second, and that gain is counted. One that runs out of steps may have up to 50 meV left. The size correction (after Kumagai and Oba) uses a static permittivity of 9.3 to 9.5 by axis.", "Where Ag has a partly filled d or f shell, its levels are less sure, since its structures and spins come from semilocal functionals, and a hybrid too can misplace such a shell.", "Each charge's spin was chosen at a k-point that splits degenerate levels, and in PBEsol unless another came close there, so a higher one may be the true one. Only the nearest neighbours are listed, so longer bonds may be left out.", "The remaining notes are on the crystal's structure and ground state.", "r²SCAN puts Cu's and Ag's filled d levels too high, so such a compound's gap is typically 0.6 to 1.1 eV too narrow, and can close."], "caution": "Some of these results are doubtful; see the notes after them.", "values": {"host_band_gap_eV": 1.83, "stable_charges": [0, -1, -2], "transition_levels": [{"charges": "0/-1", "above_valence_band_eV": 0.53, "below_conduction_band_eV": 1.3}, {"charges": "-1/-2", "above_valence_band_eV": 1.08, "below_conduction_band_eV": 0.75}]}, "structure": {"cell": {"a": 5.823, "c": 10.873}, "sites": [["Ag", "2a", 0, 0, 0], ["Ag", "2c", 0, 0.5, 0.25], ["In", "2b", 0, 0, 0.5], ["Ga", "2d", 0, 0.5, 0.75], ["S", "8g", 0.2244, 0.2653, 0.6316]], "relaxed_in": "r²SCAN", "starting_structure": "a calculated one from the Materials Project"}, "ground_state": {"method": "r²SCAN", "program": "our DFT code", "energy_above_hull_meV_per_atom": 0, "magnetic_order": "none"}, "notes_on_the_results": {"notes": ["VASP then ran HSE06 on six of the defect's structures and on the perfect cell, with the atoms held. Those are the states that were stable in r²SCAN or might become so, with any other spin that lay lowest in PBEsol but that neither of the two could hold, and the hybrid hasn't tested any other charge. The valence-band top is the perfect cell's highest level, moved by r²SCAN's step from its k-point to the true top, and the gap of 1.8 eV is HSE06's by our DFT code.", "As the Fermi level rises through the gap, the defect's charge goes from 0 to −1, then −2. (0/−1) lies 0.53 eV above the valence-band top and 1.30 eV below the conduction-band bottom. (−1/−2) lies 1.08 eV above the valence-band top and 0.75 eV below the conduction-band bottom. No positive state was found to be stable in the gap (though the crossing (+1/0) lies only 0.03 eV inside the valence band).", "Counting from the valence-band top, the study from r²SCAN's energies, in the same gap, has (0/−1) at 0.81 eV; (−1/−2) at 1.31 eV.", "At a charge of −2, it has 4 S at 2.51 Å, where In had 4 S at 2.48 Å. At a charge of −1, with one unpaired electron and 54% of the atoms' spin on two S and one Ag, it has 4 S at 2.48 to 2.53 Å, where In had 4 S at 2.48 Å. At a charge of 0, with two unpaired electrons and 54% of the atoms' spin on one Ag and four S, it has 4 S at 2.49 Å, where In had 4 S at 2.48 Å.", "In r²SCAN another spin lay about as low at a charge of 0. The hybrid may not have been run with that spin, so such a charge may be more stable than it seems here."]}, "run_times": {"this_property": ["Our DFT code, r²SCAN single point (8 atoms, 4×4×4 k-mesh): 6 s on 4 vCPUs (AMD EPYC).", "Our DFT code, HSE06 single point (8 atoms, 75 k-points): 30 s on 16 vCPUs (AMD EPYC).", "Our DFT code, r²SCAN single point with band energies (8 atoms, 5×5×5 k-mesh, bands at 4 k-points): 7 s on 4 vCPUs (AMD EPYC).", "Our DFT code, r²SCAN DFPT Γ-point phonons, permittivity and Born charges with their ground state (8 atoms, 128 k-points, 9×9×9 k-mesh for the density and further k-points of its own for the field's response): 80 s on 16 vCPUs (AMD EPYC).", "pydefect, finite-size charge corrections, 34 runs: 2 to 4 s each on 4 vCPUs, summing to 96 s.", "Its runs, timed or not, include those on the perfect crystal, and the semilocal search for the defect's structures."]}}